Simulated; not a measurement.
{"formula": "NiIn(BO3)2", "space_group": "P-1", "property": "Bader charges", "method": {"name": "r²SCAN+U (U = 2.4 eV on Ni), with Bader's analysis of the density", "program": "our DFT code", "known_error": "In our tests on over 100 crystals, our DFT code's and VASP's mean charges of an element differed by 0.01 e in the median, and by about 0.3 e at most, in perchlorates, where our DFT code's match a calculation with all the electrons."}, "notes": ["Sites are numbered by element in the order of the structure's list, and are given only where an element's atoms differ by 0.05 e or more.", "A Bader charge is not an oxidation state: in a salt it's usually smaller, and in an alloy it also counts how the atoms share the space.", "Our own script averages the atoms' charges, and gives any maximum of the density on a bond between two like atoms of a non-metal or metalloid to those atoms.", "The remaining notes are on the crystal's structure and ground state.", "In our tests on oxides, the gap in r²SCAN with a U missed measured ones by 0.5 eV on average, and was about as often too wide as too narrow.", "r²SCAN+U can choose the wrong magnetic order, or give one to a crystal that really has none.", "With a U, an order of the d orbitals can distort a crystal far more than it really does."], "values": {"mean_charges_e": {"Ni": 1.55, "In": 2.06, "B": 2.42, "O": -1.41}, "charges_of_unlike_sites_e": {"O1": -1.4, "O2": -1.38, "O3": -1.46}, "mean_basin_volumes_Å3": {"Ni": 7.6, "In": 11.3, "B": 1.5, "O": 12.0}}, "structure": {"cell": {"a": 4.61, "b": 4.672, "c": 5.579, "alpha": 90.05, "beta": 113.81, "gamma": 118.19}, "sites": [["Ni", "1a", 0, 0, 0], ["In", "1g", 0, 0.5, 0.5], ["B", "2i", 0.4955, 0.7519, 0.2261], ["O", "2i", 0.2046, 0.966, 0.7706], ["O", "2i", 0.2102, 0.7757, 0.2311], ["O", "2i", 0.4862, 0.4578, 0.2432]], "relaxed_in": "r²SCAN+U (U = 2.4 eV on Ni)", "starting_structure": "a calculated one from the Alexandria database"}, "ground_state": {"method": "r²SCAN+U", "program": "our DFT code", "energy_above_hull_meV_per_atom": 58, "magnetic_order": "antiferromagnetic"}, "notes_on_the_results": {"notes": ["The remaining notes are on the crystal's structure and ground state.", "The crystal's relaxation began in space group R-3 with 10 atoms in the primitive cell, and didn't keep that symmetry."]}, "run_times": {"this_property": ["Our DFT code, r²SCAN+U single point with Bader charges (20 atoms, 256 k-points, spin-polarised): 56 s on 16 vCPUs (AMD EPYC)."]}}